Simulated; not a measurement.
{"formula": "Ac2CuCoO6", "space_group": "C2/m", "property": "effective masses", "method": {"name": "r²SCAN+U without spin–orbit coupling or phonons, as the bare bands' conductivity masses, averaged over each edge's carriers at 300 K", "program": "The DFT code and BoltzTraP2 26.3.1", "known_error": "We have no test on magnets, whose masses depend strongly on the functional and the U."}, "notes": ["A carrier's mass is the harmonic mean over directions.", "The distance to the next band is the least at one k-point, among the states within 0.1 eV of the edge.", "A density-of-states mass is that of one band with both spins which would hold as many carriers.", "The moments are held in their order, which a real crystal may have lost at 300 K. Another order, even of nearly the same energy, can halve or double a heavy mass.", "These masses can depend strongly on the U, and with the same U two codes differed by a quarter in one of our tests. Real carriers in such a crystal may hop as small polarons, which are left out.", "Coordinates of k are in the reciprocal axes of the conventional cell.", "The remaining notes are on the crystal's structure and ground state.", "r²SCAN+U can choose the wrong magnetic order, or give one to a crystal that really has none."], "caution": "Some of these results are doubtful; see the notes after them.", "values": {"electron_mass_mₑ": 0.75, "electron_masses_by_direction_mₑ": {"at 2° from the normal to the ab plane": 0.57, "along b": 0.58, "at 2° from a": 1.9}, "electron_density_of_states_mass_mₑ": 0.59, "effective_density_of_conduction_states_at_300_K_per_cm3": 1.1e+19, "conduction_bottom_at": "zone-boundary point k = (1, 0, −0.5)", "distance_to_the_next_conduction_band_of_its_spin_eV": 1.76, "distance_to_the_conduction_bottom_of_the_other_spin_eV": 1.0, "hole_mass_mₑ": 0.52, "hole_masses_by_direction_mₑ": {"along a": 0.3, "along b": 0.82, "normal to the ab plane": 0.84}, "hole_density_of_states_mass_mₑ": 1.7, "effective_density_of_valence_states_at_300_K_per_cm3": 5.3e+19, "valence_top_at": "zone-boundary point k = (0.5, 0.5, −0.5)", "distance_to_the_next_valence_band_of_its_spin_eV": 0.06, "distance_to_the_valence_top_of_the_other_spin_eV": 0.14}, "structure": {"cell": {"a": 7.725, "b": 7.957, "c": 5.534, "beta": 134.29}, "sites": [["Cu", "2c", 0, 0, 0.5], ["Co", "2d", 0, 0.5, 0.5], ["Ac", "4g", 0, 0.2502, 0], ["O", "4h", 0, 0.2488, 0.5], ["O", "4i", 0.2366, 0, 0.4615], ["O", "4i", 0.268, 0, 0.9975]], "relaxed_in": "r²SCAN+U (U = 2.3 eV on Co)", "starting_structure": "a calculated one from the Alexandria database"}, "ground_state": {"method": "r²SCAN+U", "program": "dft", "energy_above_hull_meV_per_atom": 0, "magnetic_order": "ferrimagnetic"}, "notes_on_the_results": {"notes": ["HSE06 puts the valence top at zone-boundary point k = (0.5, 0.5, 0), so the holes' masses may differ from these.", "The gap of these bands, 0.25 eV, is well under HSE06's, 1.22, but HSE06 can overstate the gaps of such compounds, so either may be the nearer.", "The real crystal may be a metal, without these band edges.", "The remaining notes are on the crystal's structure and ground state.", "The crystal has moments on Cu, which has no U, and in our tests on such compounds so narrow a gap in r²SCAN+U was typically a seventh of HSE06's."]}, "run_times": {"this_property": ["r²SCAN+U single point with band energies, 5 runs (10 atoms, 7×7×7 k-mesh, spin-polarised): from 28 s (bands at 310 k-points) to 98 s (bands at 320 k-points) on 16 vCPUs, summing to 5.6 min.", "BoltzTraP2, band interpolation and Boltzmann transport (10 atoms, 5 bands, 804 irreducible k-points): 19 s on 4 vCPUs (AMD EPYC).", "Together these used 91 vCPU-minutes."]}}